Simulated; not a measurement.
{"formula": "Ca2PdGa10", "space_group": "I4/mmm", "property": "electric field gradients and quadrupole couplings", "method": {"name": "r²SCAN", "program": "dft", "known_error": "In our tests on 74 crystals, 83 quadrupole couplings of various elements lay typically 10% from the measured ones, and within 25% four times in five, though small ones can be far off."}, "notes": ["The gradients are for atoms at rest. Vzz is the tensor's principal value of largest size. A coupling is the size of eQVzz/h, for the isotope's tabulated quadrupole moment Q (Stone, IAEA, INDC(NDS)-0833, 2021). A site's number counts its element's sites in the structure's order."], "caution": "Some of these results are doubtful; see the notes after them.", "values": {"sites": {"Ca": {"Vzz_1e21_V_per_m2": 1.16, "asymmetry": 0.0, "isotope": "43Ca", "quadrupole_coupling_size_MHz": 1.14, "highest_NQR_line_MHz": 0.245}, "Pd": {"Vzz_1e21_V_per_m2": null}, "Ga1": {"Vzz_1e21_V_per_m2": -4.94, "asymmetry": 0.0, "Vzz_axis": "along c", "isotope": "69Ga", "quadrupole_coupling_size_MHz": 20.4, "highest_NQR_line_MHz": 10.2}, "Ga2": {"Vzz_1e21_V_per_m2": -3.0, "asymmetry": 0.0, "Vzz_axis": "along c (towards a neighbouring Ga)", "isotope": "69Ga", "quadrupole_coupling_size_MHz": 12.4, "highest_NQR_line_MHz": 6.2}, "Ga3": {"Vzz_1e21_V_per_m2": -1.85, "asymmetry": 0.0, "Vzz_axis": "along c (towards a neighbouring Ga)", "isotope": "69Ga", "quadrupole_coupling_size_MHz": 7.67, "highest_NQR_line_MHz": 3.83}, "Ga4": {"Vzz_1e21_V_per_m2": 5.26, "asymmetry": 0.25, "Vzz_axis": "at right angles to c", "isotope": "69Ga", "quadrupole_coupling_size_MHz": 21.8, "highest_NQR_line_MHz": 11.0}}}, "structure": {"cell": {"a": 4.286, "c": 27.15}, "sites": [["Ca", "4e", 0, 0, 0.1443], ["Pd", "2a", 0, 0, 0], ["Ga", "4d", 0, 0.5, 0.25], ["Ga", "4e", 0, 0, 0.3042], ["Ga", "4e", 0, 0, 0.3941], ["Ga", "8g", 0, 0.5, 0.0517]], "relaxed_in": "r²SCAN", "starting_structure": "a calculated one, made by putting other elements into a structure from the Materials Project or the Crystallography Open Database and relaxing it with the learned potential PET-OMat"}, "ground_state": {"method": "r²SCAN", "program": "dft", "energy_above_hull_meV_per_atom": 0, "magnetic_order": "none"}, "notes_on_the_results": {"notes": ["In 10²¹ V/m², Vzz comes out as −0.23 (asymmetry 0.00) at Pd. That isn't given as a value, since it changes much with the k-points.", "At Ga3, a coarser mesh of k-points changes the gradient by 7%.", "By Löwdin's projections, Ga1's p orbital along the axis of Vzz holds 0.78 electrons, and the two across it 0.62 each on average; Ga2's p orbital along the axis of Vzz holds 0.77 electrons, and the two across it 0.77 each on average; Ga4's p orbital along the axis of Vzz holds 0.58 electrons, and the two across it 0.74 each on average. These counts move charge from anions to cations, so they compare only between sites with like neighbours, and to about 0.03 electron. In our tests an imbalance of under 0.2 electron followed the gradient poorly.", "At Ca, a coarser mesh of k-points may change the gradient by up to a quarter, or by 0.04 × 10²¹ V/m² where it is small."]}, "run_times": {"this_property": ["r²SCAN single point with electric field gradients (13 atoms, 1,125 k-points): 11 s on 16 vCPUs (AMD EPYC).", "r²SCAN single point with electric field gradients (13 atoms, 400 k-points): 33 s on 4 vCPUs (AMD EPYC).", "r²SCAN single point (13 atoms, 400 k-points): 48 s on 4 vCPUs (AMD EPYC).", "Together these used 8.3 vCPU-minutes."]}}